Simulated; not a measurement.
{"formula": "Ca3GeO", "space_group": "Pm-3m", "property": "point defect", "of": {"defect": "F on O's site"}, "method": {"name": "HSE06 supercell at one k-point, with the atoms held where r²SCAN left them after a search in PBEsol, and corrected for its size", "program": "VASP 6.6.1, with our DFT code for the band gap and the permittivities, and pydefect 0.10.1 for the correction", "known_error": "Twenty donors' levels were 0.13 eV from measured ones on average, but the eight deeper than 0.1 eV were 0.3 off and the worst 1.2."}, "notes": ["A DX centre isn't ruled out, since the search has missed that deep state of charge −1 in other such donors. Only the nearest neighbours are listed, so longer bonds may be left out.", "A shallow level's depth isn't the hybrid's own, since the model takes its mass and permittivity from the study in r²SCAN.", "The remaining notes are on the crystal's structure and ground state.", "A measured crystal that otherwise matches it is reported with a distortion to a lower symmetry, which the calculated one lacks."], "caution": "Some of these results are doubtful; see the notes after them.", "structure": {"cell": {"a": 4.705}, "sites": [["Ca", "3c", 0, 0.5, 0.5], ["Ge", "1a", 0, 0, 0], ["O", "1b", 0.5, 0.5, 0.5]], "relaxed_in": "r²SCAN", "starting_structure": "a calculated one from the Materials Project"}, "values": {"host_band_gap_eV": 0.49, "stable_charges": [1, 0], "transition_levels": [{"charges": "+1/0", "above_valence_band_eV": 0.49, "below_conduction_band_eV": 0.0, "kind": "shallow donor"}]}, "ground_state": {"method": "r²SCAN", "program": "our DFT code", "energy_above_hull_meV_per_atom": 0, "magnetic_order": "none"}, "notes_on_the_results": {"notes": ["Charges from +1 to −1 were calculated, in a supercell of 50 atoms whose images lie 10.5 Å apart. There, at one mean-value k-point, away from Γ, VASP relaxed seven defect structures with PBEsol, and then, with r²SCAN, the best at each charge that the defect held. A relaxation stops, often at its first step in the second functional, once it is predicted to gain under 4 meV more in the first or 8 meV in the second, and that gain is counted. One that runs out of steps may have up to 50 meV left. The size correction (after Kumagai and Oba) uses a static permittivity of 31, from our DFT code's perturbation theory with r²SCAN. That functional gives this crystal a direct gap of only 0.24 eV, so the permittivity is a rough one, from a coarse k-mesh that avoids the points of high symmetry.", "VASP then ran HSE06 on two of the defect's structures and on the perfect cell, with the atoms held. Those are the states that were stable in r²SCAN or might become so, and the hybrid hasn't tested any other charge. The valence-band top is the perfect cell's highest level, moved by r²SCAN's step from its k-point to the true top, and the gap of 0.5 eV is HSE06's by our DFT code.", "As the Fermi level rises through the gap, the defect's charge goes from +1 to 0. (+1/0) is shallow: no deeper state of its electron was found, and a hydrogen-like model with a calculated band mass of 0.17 free-electron masses binds it by under 0.01 eV. No negative state was found to be stable in the gap.", "Counting from the valence-band top, the study from r²SCAN's energies, in the same gap, has (+1/0) shallow, under 0.01 eV from the conduction-band bottom by a hydrogen-like model.", "At a charge of +1, it has 6 Ca at 2.42 Å, where O had 6 Ca at 2.35 Å.", "In HSE06 some of the charge is in a band at a charge of 0, so that state is left out.", "These further numbers aren't settled. A state at a charge of 0 isn't counted, since some of the charge is in a band. If it is counted, then by HSE06's own states, at +1 and 0, (+1/0) lies 0.49 eV inside the conduction band. The energy of so spread an electron depends on the cell. At its one k-point, the perfect crystal's lowest empty level lies 0.70 eV above the conduction-band bottom, and the electron gains up to 0.13 eV by exchange with itself.", "Another form of this crystal is 2 meV per atom lower, so this one may be unstable to a distortion that this supercell can't hold.", "The remaining notes are on the crystal's structure and ground state.", "In r²SCAN, a gap as narrow as this crystal's is often half the real one, or less."]}, "run_times": {"this_property": ["Our DFT code, r²SCAN single point (5 atoms, 5×5×5 k-mesh): 4 s on 4 vCPUs (AMD EPYC).", "Our DFT code, HSE06 single point (5 atoms, 128 k-points): 9 s on 16 vCPUs (AMD EPYC).", "Our DFT code, HSE06 single point with band energies (5 atoms, 128 k-points, bands at 2 k-points): 20 s on 16 vCPUs (AMD EPYC).", "Our DFT code, r²SCAN single point with band energies (5 atoms, 256 k-points, bands at 4 k-points): 6 s on 4 vCPUs (AMD EPYC).", "Our DFT code, r²SCAN DFPT permittivity and Born charges with their ground state (5 atoms, 5×5×5 k-mesh): 36 s on 4 vCPUs (AMD EPYC).", "Our DFT code, r²SCAN DFPT Γ-point phonons with their ground state (5 atoms, 5×5×5 k-mesh): 2.2 min on 4 vCPUs (AMD EPYC).", "pydefect, finite-size charge corrections, 7 runs: 2 s each on 4 vCPUs (AMD EPYC), summing to 14 s.", "Its runs, timed or not, include those on the perfect crystal, and the semilocal search for the defect's structures."]}}